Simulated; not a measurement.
{"formula": "SrSeO4", "space_group": "P2_1/c", "property": "the gap in a hybrid that is tuned to an exact condition in this crystal", "method": {"name": "an optimally tuned hybrid, starting from the crystal as relaxed in r²SCAN", "program": "Our DFT code; Quantum ESPRESSO 7.5 and the patched development version 8.0dev_s227 for the tuning; Wannier90 4.0.3", "run_in": "an optimally tuned hybrid with spin–orbit coupling", "in_general": "It is a PBE-based variant of Wing et al.'s hybrid (arXiv:2012.03278). Exact exchange has a share 1/ε∞ at long range. At short range it is tuned until removing an electron from a valence Wannier function costs its level's depth. Elements beyond Ni bring spin–orbit coupling. On 16 simple solids' measured cells, ours missed measured gaps by 0.13 eV on average, 0.4 at worst, allowing for omitted zero-point motion. Quantum ESPRESSO gives the energies, Wannier90 the function, pydefect the images' term and our DFT code the bands. Our own scripts find the share and the function's level and spread, and take spin–orbit coupling and off-mesh edges from a simpler hybrid.", "caveats": ["With r²SCAN's permittivity in place of a hybrid's, this version's gaps lay 0.1 eV under the published method's on average in 16 solids, and 0.3 eV under at most."]}, "notes": ["The crystal as relaxed in r²SCAN was calculated, with no atom moved, in a hybrid based on PBE whose share of exact exchange changes smoothly with the distance between electrons, from one value to another, and is half-way at 1.3 Å. That distance, set by a range parameter of 0.2 per bohr, is held fixed. Quantum ESPRESSO and Wannier90 tuned the share, and our DFT code gave the bands.", "The share at short range was tuned on a Wannier function of the topmost isolated valence bands (8 per formula unit), the one whose mean level was highest in a first trial. Its centre is at O, and its spread is 1.71 Å².", "This is the gap of a rigid lattice. Zero-point motion narrows MgO's by 0.5 eV and LiF's by 1.2 (Miglio et al., arXiv:2011.12765; Engel et al., arXiv:2205.04265)."], "structure": {"cell": {"a": 6.871, "b": 7.355, "c": 8.665, "beta": 127.03}, "sites": [["Sr", "4e", 0.1787, 0.1567, 0.2795], ["Se", "4e", 0.3085, 0.665, 0.1935], ["O", "4e", 0.1165, 0.6621, 0.6148], ["O", "4e", 0.1913, 0.5047, 0.2469], ["O", "4e", 0.3287, 0.6099, 0.0194], ["O", "4e", 0.4108, 0.2152, 0.1241]], "relaxed_in": "r²SCAN", "starting_structure": "a measured one from the Crystallography Open Database"}, "values": {"band_gap_by_the_optimally_tuned_hybrid_in_eV": 7.61, "excess_of_the_least_direct_gap_over_the_band_gap_by_the_optimally_tuned_hybrid_in_eV": 0.02, "tuned_share_of_exact_exchange_at_short_range_in_%": 31.3, "spread_of_the_Wannier_function_that_it's_tuned_on_in_Å²": 1.71}, "notes_on_the_results": {"notes": ["At long range the share is 35.1%, the inverse of the electronic permittivity, which by perturbation theory in r²SCAN is 2.85, the mean of the principal values 2.79, 2.81 and 2.95.", "In exact theory, taking an electron out of the highest filled level costs just that level's depth. A solid's bands are too spread out to show whether a hybrid obeys this, so it is asked of the function. In a cell of 48 atoms, with 0.82 eV added for the hole's periodic images, taking the electron out cost 0.05 eV more than the depth at a share of 30%, and 0.11 eV less than the depth at a share of 34%. A straight line through those gives the tuned share, 31.3%. An error of a tenth in the images' term would move that by 2.0 points.", "Band gap in the tuned hybrid, with spin–orbit coupling: 7.61 eV, indirect, from the zone-boundary point k = (0.5, 0, 0) to Γ. The least direct gap is 7.64 eV, at Γ. Without the coupling the band gap is the same. The change that the coupling makes was found on a coarser k-mesh. Here k is in the reciprocal axes of the conventional cell."]}, "run_times": {"this_calculation": ["Our DFT code, r²SCAN DFPT permittivity and Born charges with their ground state (24 atoms, 36 k-points, further k-points of its own for the field's response): 16 s on 16 vCPUs (AMD EPYC).", "pydefect, image-charge correction: 3 s on 4 vCPUs (AMD EPYC).", "Our DFT code, PBE-based global hybrid single point with band energies, 2 runs (24 atoms, bands at 6 k-points): 93 s (20 k-points) and 2.0 min (12 k-points) on 16 vCPUs.", "Our DFT code, range-separated hybrid single point, 2 runs (24 atoms): 64 s (12 k-points) and 78 s (20 k-points) on 16 vCPUs (Intel Xeon).", "Our DFT code, r²SCAN+SOC single point with band energies (24 atoms, 3×3×3 k-mesh, with a search for the band edges over many further k-points): 40 s on 16 vCPUs (AMD EPYC).", "Our DFT code, PBE-based global hybrid+SOC single point with band energies (24 atoms, 12 k-points, bands at 1 k-point): 7.2 min on 32 vCPUs (Intel Xeon)."]}}